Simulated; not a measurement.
{"formula": "CsRb4CuP2", "space_group": "P6_3/mmc", "property": "spin–orbit splittings at the band edges", "method": {"name": "r²SCAN with spin–orbit coupling", "program": "dft", "known_error": "In our tests on 11 semiconductors with no atom heavier than tellurium, r²SCAN's split-off energies were typically 5% under the measured ones (in Carrier and Wei, arXiv:cond-mat/0403409), while its gaps are usually too narrow, and its spin splittings have had only one test against measurement (Sakano et al., arXiv:1205.3005)."}, "notes": ["The bands, and so the gap, were made self-consistent with spin–orbit coupling, with no atom moved.", "The crystal has an inversion, which with time reversal keeps every level twofold, so no band's spins are split."], "caution": "The crystal's structure or ground state is in some doubt; see the notes after the results.", "structure": {"cell": {"a": 5.9, "c": 18.61}, "sites": [["Cs", "2c", "1/3", "2/3", 0.25], ["Rb", "4e", 0, 0, 0.1472], ["Rb", "4f", "1/3", "2/3", 0.0489], ["Cu", "2d", "1/3", "2/3", 0.75], ["P", "4f", "1/3", "2/3", 0.6306]], "relaxed_in": "r²SCAN+rVV10", "starting_structure": "a calculated one, made by putting other elements into a structure from the Materials Project or the Crystallography Open Database and relaxing it with the learned potential PET-OMat"}, "values": {"r²SCAN_gap_without_the_coupling_eV": 0.47, "r²SCAN_gap_with_the_coupling_eV": 0.47, "valence_top_at": "M", "conduction_bottom_at": "Γ", "valence_spin_splitting_meV": 0, "valence_spin_splitting_coefficient_α_eV_Å": 0, "conduction_spin_splitting_meV": 0, "conduction_spin_splitting_coefficient_α_eV_Å": 0}, "ground_state": {"method": "r²SCAN+rVV10", "program": "dft", "energy_above_hull_meV_per_atom": 0, "magnetic_order": "none"}, "notes_on_the_results": {"notes": ["Without the coupling, neither edge is a threefold level that lies clear of the other bands, so no split-off energy is given.", "The remaining notes are on the crystal's structure and ground state.", "In r²SCAN+rVV10, a gap as narrow as this crystal's is often half the real one, or less."]}, "run_times": {"this_property": ["r²SCAN single point, 2 runs (16 atoms): 16 s (32 k-points) and 27 s (98 k-points) on 4 vCPUs (Intel Xeon).", "r²SCAN single point with band energies (16 atoms, 54 k-points, bands at 45 k-points): 18 s on 16 vCPUs (Intel Xeon).", "r²SCAN single point with band energies, 2 runs (16 atoms, 54 k-points): 19 s (bands at 10 k-points) and 27 s (bands at 18 k-points) on 4 vCPUs (Intel Xeon).", "r²SCAN+SOC single point with band energies (16 atoms, 50 k-points, with a search for the band edges over many further k-points): 23 s on 16 vCPUs (Intel Xeon).", "Together these used 17 vCPU-minutes."]}}